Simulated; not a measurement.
{"formula": "Cs2CaInSb2", "space_group": "Ibam", "property": "orbital make-up of the electronic states", "method": {"name": "r²SCAN+rVV10, with Löwdin's projections of the states", "program": "our DFT code", "known_error": "In our tests on 61 crystals, our DFT code and VASP agreed within 0.05 eV on a centre and 1 point on a share nine times in ten, but another choice of orbitals often changes a share by 10 to 60% of itself, and typically moves a centre by 0.1 eV, or by 0.3 for an early metal's d and 0.7 for a metal's p."}, "notes": ["Our DFT code projects the states on free atoms' orbitals, made orthogonal by Löwdin's method, and our own script averages over energy, so counts and shares are approximate.", "A shell's centre is the mean energy of the middle 80% of its filled states, over all its element's atoms, and its marks are the means around their 10% and 90% points. Its count includes its share of the bonds, so a formally empty shell has one too.", "Energies are from the Fermi level, and states are counted down to −17 eV. A shell may have gaps between its marks, so its centre is a mean and needn't be a level. Weight in a distant band can pull a mark far out, and the centre too.", "Densities of states are of both spins, and are converged to about 5%, except beside narrow peaks and in dips. Those at the Fermi level are averaged over about 0.1 eV, so beside a steep edge they take in its tail.", "The empty d shell of Cs isn't projected on, though those of Ca, Sr and Ba are. So the other atoms' figures take in part of that weight, and can read up to about a fifth higher than they would beside one of those three.", "The rest of the states lies in shells that aren't named, such as most elements' outer s, or in no orbital, as between the atoms. Most metals' empty p shells aren't projected on, so their neighbours' counts and shares take in part of that weight.", "The empty d shell of Ca is projected on for the shares, and not for the counts.", "The d shell of Ca is wide enough to take in part of the neighbours' states, so its weight at the Fermi level can be too high.", "These states are calculated without spin–orbit coupling, which would split Cs 5p, In 5p and Sb 5p."], "structure": {"cell": {"a": 7.305, "b": 17.469, "c": 7.57}, "sites": [["Cs", "8j", 0.2397, 0.3219, 0], ["Ca", "4a", 0, 0, 0.25], ["In", "4b", 0.5, 0, 0.25], ["Sb", "8j", 0.2453, 0.5962, 0]], "relaxed_in": "r²SCAN+rVV10", "starting_structure": "a calculated one from the Alexandria database"}, "values": {"filled_shells": {"Cs 5p": {"electrons_per_atom": 6.0, "centre_eV": -10.55, "lower_mark_eV": -10.9, "upper_mark_eV": -10.1}, "In 5s": {"electrons_per_atom": 1.5, "centre_eV": -4.99, "lower_mark_eV": -8.6, "upper_mark_eV": -0.3}, "In 5p": {"electrons_per_atom": 1.8, "centre_eV": null, "lower_mark_eV": null, "upper_mark_eV": -2.1}, "Sb 5s": {"electrons_per_atom": 1.7, "centre_eV": -9.29, "lower_mark_eV": -10.4, "upper_mark_eV": -7.0}, "Sb 5p": {"electrons_per_atom": 4.3, "centre_eV": -2.31, "lower_mark_eV": -4.3, "upper_mark_eV": -1.5}}, "states_at_the_fermi_level_per_eV_per_atom": 0.23, "mean_states_per_eV_per_atom_in_ranges_from_the_fermi_level": {"−1.5 to 0 eV": 0.11, "−0.3 to 0 eV": 0.32, "0 to 0.3 eV": 0.24, "0 to 1.5 eV": 0.56}, "shares_at_the_fermi_level_percent": {"Sb 5p": 37, "In 5s": 28, "Ca 3d": 9, "In 5p": 4, "Sb 5s": 2, "the rest": 20}, "states_at_the_fermi_level_per_eV_per_atom_of_its_element": {"Ca 3d": 0.12, "In 5s": 0.39, "In 5p": 0.059, "Sb 5s": 0.013, "Sb 5p": 0.26}}, "ground_state": {"method": "r²SCAN+rVV10", "program": "our DFT code", "energy_above_hull_meV_per_atom": 64, "magnetic_order": "none"}, "notes_on_the_results": {"notes": ["Part of In 5p lies far down, among the s bands, which pull its lower mark down to −9.7 eV, and can pull its centre too, which comes out at −4.05 eV, so neither is given as a value.", "Within 1.5 eV of the Fermi level the density of states, per eV and atom and averaged over about 0.1 eV, is highest (1.08) at the upper end of that range. Unaveraged, it is under 0.002, as in a gap or a very light band, from about −1.52 to −0.77 eV."]}, "run_times": {"this_property": ["Our DFT code, r²SCAN+rVV10 single point with density of states, 2 runs (12 atoms, 6×6×6 k-mesh, 10×10×10 k-mesh for the density of states): 99 s to 1.8 min each on 16 vCPUs (Intel Xeon).", "Of these, the runs added for the analysis of the shells (methods run: r²SCAN+rVV10) used 29 vCPU-minutes.", "Of these, the runs added for the analysis of the Fermi level (methods run: r²SCAN+rVV10) used 26 vCPU-minutes.", "A calculation may also rest on runs that weren't added for it."]}}